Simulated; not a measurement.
{"formula": "Na3PaF8", "space_group": "I4/mmm", "property": "Seebeck coefficient against doping and temperature", "of": {"carriers": "electrons"}, "method": {"name": "Boltzmann equation at a constant relaxation time, on r²SCAN's bands with spin–orbit coupling", "program": "The DFT code and BoltzTraP2 26.3.1", "known_error": "In our only tests with gaps over 1 eV in r²SCAN, on three oxides and TiCoSb, whose gaps reach 2.2 eV, it fell short of all 14 measured coefficients, typically by a third."}, "notes": ["BoltzTraP2 interpolated the bands from 46 k-points that symmetry leaves distinct, and misses further points near the edges by about 1 meV.", "Each mass is that of one parabolic band with as many electrons and the same conductivity or Seebeck coefficient.", "The values without an axis are for grains of all orientations side by side.", "While one sign of carrier conducts, the coefficient depends on how the relaxation time changes with energy, and not on its length. The second set of values has scattering in proportion to the density of states, which in doped crystals missed measurements by more, nearly always falling short, and sometimes had the wrong sign.", "Doping only moves the Fermi level in the static crystal's bands, which is crude at 10²¹ per cm³. Phonon drag and polarons are left out, and whether the crystal can be so doped or so heated isn't calculated.", "The remaining notes are on the crystal's structure and ground state.", "Few compounds of Pa have been made, so a missing competing phase is likelier than usual.", "Where empty 5f levels set the gap, that in r²SCAN can be far narrower than a hybrid functional's, and we haven't tested it against measurement.", "With spin–orbit coupling a gap in r²SCAN is usually too narrow, so it needn't be nearer the real one than the gap without."], "caution": "Some of these results are doubtful; see the notes after them.", "structure": {"cell": {"a": 5.423, "c": 10.817}, "sites": [["Na", "2a", 0, 0, 0], ["Na", "4d", 0, 0.5, 0.25], ["Pa", "2b", 0, 0, 0.5], ["F", "16m", 0.2351, 0.2351, 0.3822]], "relaxed_in": "r²SCAN", "starting_structure": "a measured one from the Crystallography Open Database"}, "values": {"net_doping_per_cm3": [1e+18, 1e+19, 1e+20, 1e+21], "seebeck_coefficient_microvolt_per_K": {"300 K": [-839, -640, -442, -240], "600 K": [-860, -661, -463, -261], "900 K": [-870, -672, -473, -272]}, "seebeck_coefficient_with_scattering_by_density_of_states_microvolt_per_K": {"300 K": [-828, -630, -431, -230], "600 K": [-857, -658, -460, -259], "900 K": [-870, -672, -473, -272]}, "seebeck_coefficient_by_axis_microvolt_per_K": {"a": {"300 K": [-838, -640, -441, -239], "600 K": [-859, -661, -462, -261], "900 K": [-870, -671, -472, -272]}, "c": {"300 K": [-866, -668, -469, -267], "600 K": [-876, -678, -479, -278], "900 K": [-886, -687, -489, -288]}}, "conductivity_over_relaxation_time_1e18_per_ohm_m_s": {"300 K": [0.00021, 0.0021, 0.021, 0.2], "600 K": [9.3e-05, 0.00093, 0.0093, 0.088], "900 K": [5.8e-05, 0.00058, 0.0057, 0.055]}, "conductivity_over_relaxation_time_by_axis_1e18_per_ohm_m_s": {"a": {"300 K": [0.00031, 0.0031, 0.03, 0.28], "600 K": [0.00013, 0.0013, 0.013, 0.13], "900 K": [8.3e-05, 0.00083, 0.0083, 0.079]}, "c": {"300 K": [2e-05, 0.0002, 0.002, 0.019], "600 K": [1e-05, 0.0001, 0.001, 0.0098], "900 K": [6.8e-06, 6.8e-05, 0.00068, 0.0066]}}, "fermi_level_above_the_conduction_band_bottom_eV": {"300 K": [-0.23, -0.17, -0.11, -0.05], "600 K": [-0.49, -0.37, -0.25, -0.13], "900 K": [-0.76, -0.58, -0.4, -0.22]}, "conductivity_mass_in_electron_masses": {"300 K": [130, 130, 130, 140], "600 K": [300, 300, 300, 320], "900 K": [490, 490, 490, 510]}, "seebeck_mass_in_electron_masses": {"300 K": [14, 14, 14, 14], "600 K": [8.5, 8.5, 8.5, 8.0], "900 K": [6.2, 6.2, 6.1, 5.8]}, "highest_power_factor_over_relaxation_time_1e10_W_per_m_K2_s": {"300 K": 1.1, "600 K": 0.6, "900 K": 0.41}, "doping_at_that_power_factor_per_cm3": {"300 K": 1e+21, "600 K": 1e+21, "900 K": 1e+21}, "seebeck_coefficient_at_that_power_factor_microvolt_per_K": {"300 K": -240, "600 K": -261, "900 K": -272}, "gap_of_these_bands_eV": 4.73}, "ground_state": {"method": "r²SCAN", "program": "dft", "energy_above_hull_meV_per_atom": 0, "magnetic_order": "none"}, "notes_on_the_results": {"notes": ["The electrons are so heavy that they may hop rather than move in bands, which the calculation assumes.", "The bands have a gap of 4.73 eV, against a gap of 4.94 eV without spin–orbit coupling. r²SCAN puts empty f bands too low and filled ones too high, so these results would be unreliable if the narrow f bands of Pa lay near a band edge, which this calculation doesn't tell.", "Within 0.3 eV of their bottom, the conduction bands have minima at the zone-boundary point k = (0.5, 0, 0.5) (2 valleys), at the zone-boundary point k = (0, 0, 1) (one valley, 0.04 eV higher) and at the zone-boundary point k = (0, 0, 1) (one valley, 0.19 eV higher). Here k is in the reciprocal axes of the conventional cell. Valleys with a barrier of under 15 meV between them count as one.", "The electrons are so heavy that their band is probably the f band of Pa, so these values are unreliable.", "The highest power factor is sought among the dopings of 10¹⁷ to 10²¹ per cm³ that give the coefficient the carriers' own sign, and leave the Fermi level within 0.5 eV of the gap. At 300, 600 and 900 K it is still rising at one of those limits."]}, "run_times": {"this_property": ["r²SCAN+SOC single point with band energies, 2 runs (12 atoms, 75 k-points): 10 s (bands at 30 k-points) and 20 s (bands at 56 k-points) on 16 vCPUs (AMD EPYC).", "BoltzTraP2, band interpolation and Boltzmann transport (12 atoms, 19 bands, 46 irreducible k-points): 8 s on 4 vCPUs (AMD EPYC).", "BoltzTraP2, band interpolation and search for valleys (12 atoms, 19 bands, 46 irreducible k-points): 3 s on 4 vCPUs (AMD EPYC).", "Together these used 8.7 vCPU-minutes."]}}